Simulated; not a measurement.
{"formula": "AlCrSnO6", "space_group": "P4_2nm", "property": "lattice thermal conductivity", "of": {"temperature_K": 600}, "method": {"name": "the phonons' Boltzmann equation with three-phonon, four-phonon and isotope scattering but none by electrons or spins, and wave-like tunnelling between branches, on forces from r²SCAN+U", "program": "The DFT code, phono3py 4.13 and FourPhonon 1.3, with our own scripts for the force constants", "known_error": "In our test of r²SCAN near 300 K on 44 crystals that are bonded in three dimensions, it lay typically 13% above single crystals' measured values and 50% above polycrystals', and one in ten was off by a factor of 2. None of those was a metal or a magnet, or held hydrogen."}, "notes": ["The crystal is taken as perfectly ordered, and any mixing of its elements on one kind of site, as in a solid solution, would usually lower the conductivity, and greatly if their masses differ widely.", "The conductivity is a mean over directions, for the perfect lattice as it is at 0 K, whether or not that survives to this temperature.", "The force constants were fitted to the forces in 76 randomly displaced supercells, without the long-range forces of Born charges, which need a gap.", "The forces are those of the ferromagnetic state that was calculated, at 0 K. Heat that the spins carry is left out, and so is their scattering of phonons. That scattering would lower the lattice's part, above all where the spins are disordered.", "The strongest bonds set the cubic forces' share, which says little of a loosely held atom.", "The carriers' medians are weighted by the heat that each mode carries, and that of the free path needn't be the product of the other two. These medians follow whichever modes still carry the heat, so more scattering can raise them.", "Branches are counted from the lowest at each wavevector.", "The phonons' mesh has 405 wavevectors, and a listed mode's share of the heat is that of all its equivalent wavevectors together. The modes nearest Γ also stand for the longer waves that the mesh misses, so their shares, and those of the lowest frequencies, depend on the mesh.", "Tunnelling between branches is in the conductivity, and is left out of the shares of the heat and of the medians.", "The heat capacity and the diffusivity too are the vibrations' alone.", "The supercells' electrons are smeared by 0.2 eV, which weakens any anomaly that comes from the Fermi surface.", "Wavevectors q are in the reciprocal axes of the conventional cell.", "The values leave out spin–orbit coupling.", "The remaining notes are on the crystal's structure and ground state.", "r²SCAN+U can choose the wrong magnetic order, or give one to a crystal that really has none."], "caution": "Some of these results are doubtful; see the notes after them.", "values": {"conductivity_W_per_m_K": 4.9, "conductivity_by_axis_W_per_m_K": {"a": 4.7, "b": 4.7, "c": 5.1}, "isotopically_pure_conductivity_W_per_m_K": 4.9, "conductivity_in_100_nm_grains_W_per_m_K": 3.9, "conductivity_by_axis_within_one_100_nm_grain_W_per_m_K": {"a": 4.0, "b": 4.0, "c": 3.8}, "frequency_below_which_heat_is_carried_in_100_nm_grains_cm-1": {"50%": 108, "90%": 315}, "percent_of_heat_by_the_lowest_three_branches_in_100_nm_grains": 59, "lattice_thermal_diffusivity_mm2_per_s": 1.3, "isochoric_heat_capacity_MJ_per_m3_K": 3.76, "heat_carriers": {"median_free_path_nm": 13, "median_speed_km_per_s": 4.0, "median_lifetime_ps": 3.1, "percent_of_heat_capacity_that_carries_half_the_heat": 0.6}, "frequency_below_which_heat_is_carried_cm-1": {"50%": 90, "90%": 281}, "percent_of_heat_by_frequency_cm-1": {"0 to 50": 17, "50 to 100": 39, "100 to 150": 19, "150 to 200": 9, "200 to 250": 4, "250 to 300": 3, "300 to 350": 3, "350 to 400": 2, "over 400": 4}, "percent_of_heat_by_branch": {"1": 25, "2": 20, "3": 22, "4": 4, "5": 8, "6": 3, "7 to 54": 18}, "modes_that_carry_the_most_heat": [{"branch": 3, "at": "q = (1/9, 0, 1/5)", "equivalent_wavevectors": 8, "frequency_cm-1": 90, "speed_km_per_s": 7.4, "lifetime_ps": 6.2, "percent_of_heat": 6.0}, {"branch": 3, "at": "q = (0, 0, 1/5)", "equivalent_wavevectors": 2, "frequency_cm-1": 68, "speed_km_per_s": 8.9, "lifetime_ps": 16, "percent_of_heat": 6.0}, {"branch": 1, "at": "q = (1/9, 0, 0)", "equivalent_wavevectors": 4, "frequency_cm-1": 38, "speed_km_per_s": 4.5, "lifetime_ps": 26, "percent_of_heat": 5.7}, {"branch": 3, "at": "q = (1/9, 0, 0)", "equivalent_wavevectors": 4, "frequency_cm-1": 60, "speed_km_per_s": 6.8, "lifetime_ps": 8.1, "percent_of_heat": 4.1}, {"branch": 1, "at": "q = (1/9, 0, 1/5)", "equivalent_wavevectors": 8, "frequency_cm-1": 49, "speed_km_per_s": 4.1, "lifetime_ps": 10, "percent_of_heat": 3.1}, {"branch": 1, "at": "q = (0, 0, 1/5)", "equivalent_wavevectors": 2, "frequency_cm-1": 35, "speed_km_per_s": 4.5, "lifetime_ps": 26, "percent_of_heat": 2.5}, {"branch": 2, "at": "q = (0, 0, 1/5)", "equivalent_wavevectors": 2, "frequency_cm-1": 35, "speed_km_per_s": 4.5, "lifetime_ps": 26, "percent_of_heat": 2.5}, {"branch": 2, "at": "q = (1/9, 0, 1/5)", "equivalent_wavevectors": 8, "frequency_cm-1": 61, "speed_km_per_s": 5.2, "lifetime_ps": 5.2, "percent_of_heat": 2.5}], "heat_capacity_weighted_anharmonic_linewidth_percent_of_frequency": 3.9, "cubic_forces_at_classical_thermal_displacements_percent_of_harmonic": 21, "four_phonon_percent_of_heat_carrying_phonons_scattering": 7, "tunnelling_percent_of_conductivity": 17}, "structure": {"cell": {"a": 4.502, "c": 8.921}, "sites": [["Al", "2a", 0, 0, 0], ["Cr", "2a", 0, 0, 0.3314], ["Sn", "2a", 0, 0, 0.6656], ["O", "4c", 0.1824, 0.1824, 0.1677], ["O", "4c", 0.2032, 0.2032, 0.4877], ["O", "4c", 0.2086, 0.2086, 0.8428]], "relaxed_in": "r²SCAN+U (U = 1 eV on Cr)", "starting_structure": "a calculated one from the Alexandria database"}, "ground_state": {"method": "r²SCAN+U", "program": "dft", "energy_above_hull_meV_per_atom": 117, "magnetic_order": "ferromagnetic", "kind_of_order_is_decided_in_this_method": false}, "notes_on_the_results": {"notes": ["In r²SCAN+U the crystal has no gap, or one of under 0.1 eV. Heat that electrons carry, which is most of a good metal's, is left out, and so is their scattering of phonons. In our test, InAs, InSb and black phosphorus, whose calculated gaps are under 0.1 eV, came within 13% of their measured conductivities. Cu, TiC and θ-TaN came within 15% of the lattice's part in published calculations that have that scattering, but W was 4 times as high. Al was about 2 to 3.5 times as high as published even without it. TiN, HfN, TaC and NbC, which were checked for their high values, were 4 to 9 times as high as published lattice parts.", "The conductivity would be 6% higher without four-phonon scattering, and unchanged in the relaxation-time approximation.", "Our own correction for the longest sound waves, which phono3py's mesh samples poorly, gives 13% of the conductivity.", "The grains' walls are taken to scatter every phonon. The conductivity in grains includes 0.81 W/(m K) of tunnelling, which was calculated again with the walls' scattering added to the modes' widths. The values by axis within one grain include tunnelling.", "Tunnelling isn't calculated again for the mean values without four-phonon scattering and with one isotope of each element, but is held at 0.80 W/(m K).", "By the fitted force constants, the lowest optical mode at Γ is 112 cm⁻¹, moving the atoms mostly perpendicular to c, with 77% of its kinetic energy on Sn and 16% on Cr; and the lowest mode of the waves that double the cell, at Z, is 75 cm⁻¹, moving the atoms mostly perpendicular to c, with 58% of its kinetic energy on Sn, 18% on Cr and 17% on O. A mode can be low because its atoms are heavy, so these shares needn't show which atom is held most loosely.", "A separate calculation of its harmonic spectrum, by frozen waves, found no imaginary mode at its own wavevectors.", "The remaining notes are on the crystal's structure and ground state.", "The magnetic order is undecided, since the lowest states are too close to rank with confidence.", "The crystal comes out as a metal with its U, which suits insulators: a U favours moments, and an order of charges or orbitals that would open a gap can be missed."]}, "run_times": {"this_property": ["Drawing of randomly displaced supercells: 3 s on 4 vCPUs (AMD EPYC).", "r²SCAN+U single point, 82 runs (spin-polarised): from 64 s (54 atoms, 36 k-points) to 11 min (90 atoms, 4×4×4 k-mesh) on 16 vCPUs (Intel Xeon), summing to 4.3 h.", "phono3py and FourPhonon, phonon Boltzmann transport with three-phonon scattering and randomly sampled four-phonon processes, after a fit of force constants to given forces (18 atoms, 405 three-phonon q-points): 3.0 min on 16 vCPUs (Intel Xeon).", "Together these used 70 vCPU-hours."]}}